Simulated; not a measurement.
{"series": "Selective deposition: MoO₂Cl₂ [dichlorodioxomolybdenum] on each surface", "what_changes": "the surface", "about": "These values are gathered from the members' own records, and the series may have further members that aren't given here. A pair of members is compared in the methods that have both. The methods disagree on it if two put it in opposite orders, each by more than any stated margin, and it's otherwise too close to tell if one is within that margin. Signs are counted likewise. A percentage is null where the mean size is within the margin. Agreement between methods doesn't show that they're right.", "quantities": [{"quantity": "the whole molecule's adsorption energy, in eV", "methods_and_checks": ["Plane-wave PAW DFT on slabs in the DFT code. Learned potentials proposed the structures, r²SCAN+rVV10 converged them, and any other method is a single point on those. Energies have no zero-point terms. The fastest of the searched reactions is taken for each member, by transition-state theory at 250 °C and 10 Pa, so its sort can change along the series. No rate can exceed the gas's collisions with a site. A star marks what is bound to the surface, and an amorphous face is one small patch, whose sites may not be typical. A product can fall back until its by-product leaves, or until a further step uses it up, which is assumed to take a second. An H atom that splits off an arriving molecule on a metal is assumed not to return. This method's transition states missed our check against measurements: r²SCAN+rVV10 put 18 of 19, mostly of small molecules on silicon and metals, lower against the gas than experiments do, and was off by 0.38 eV on average (76% of their mean size, or 3.7 decades in a rate at 250 °C), and rev-vdW-DF2 by 0.30 eV (59%). A second check judged r²SCAN+rVV10's mean errors by pass marks that we fixed beforehand. Its measurements are mostly of small molecules, and its desorptions mostly of weakly bound ones, near 200 K. The 55 free-energy barriers to desorption from metals were 22% off, mostly too high, which passes, but is no better than guessing one value for all (rev-vdW-DF2 was 30% off, mostly too low, and misses). Without Au and Ag r²SCAN+rVV10's error is 32%, which would miss. The 31 on bare oxides and graphite were 18% off, which passes (rev-vdW-DF2 was 29% off, and misses). The 20 prefactors of desorption were 1.5 decades off, mostly too high, which only just passes, but is no better than guessing one value for all. The 16 free-energy barriers to a first reaction on metals were 26% off, mostly too low, which misses (rev-vdW-DF2 was 26% off, mostly too low, and misses). The 14 free-energy barriers to a layer's decomposition on metals were 51% off, mostly too high, which misses, and is no better than guessing one value for all (rev-vdW-DF2 was 50% off, and misses). The worst was four times too high, in a perfect layer that left its fragments no free site, and 3 more layers gave no value. The 10 chances that a precursor reacts at a collision were 4.2 decades off, too high in 8, which misses, and is no better than guessing one value for all (rev-vdW-DF2 was 4.0 decades off, too high in 8, and misses). About half of those references are our estimates from the dose that saturates a face, whereas the calculation is for its best site. The 12 chances that H₂ or CH₄ reacts at a collision with a metal were 1.6 decades off, too high in 12, which passes (rev-vdW-DF2 was 1.0 decades off, too high in 10, and passes). The 43 full layers' densities were 27% off, which misses. On metals the outcome was right for 42 of 43 molecules that react on heating, and 18 of 27 that leave whole, which misses. Another 5 of its slowest cases hadn't ended. No rate was checked for a precursor of Mo, Ru or Hf, on a native oxide, or for any precursor on a layer. These are calculated steps on ideal slabs, and no forecast of whether or where a film grows, even where the methods agree. A rule that we built on such steps called 22 of 50 published cases of selective deposition rightly (44%), where always saying “no selectivity” gets 25."], "members": [{"member": "4H-SiC(0001), with one H on each top Si atom", "r²SCAN+rVV10": -0.29, "rev-vdW-DF2": -0.28, "optB88-vdW": -0.39, "HSE06-D3(BJ)": -0.49, "ωB97M-V": -0.36}, {"member": "4H-SiC(0001), with one OH on each top Si atom", "r²SCAN+rVV10": -0.45, "rev-vdW-DF2": -0.33, "optB88-vdW": -0.48, "HSE06-D3(BJ)": -0.51}, {"member": "Co(0001), with a full layer of H in fcc hollows", "note": "A ligand's leaving with one of the face's H wasn't among the sorts that were searched, and its top might be lower.", "r²SCAN+rVV10": -0.46, "rev-vdW-DF2": -0.37, "optB88-vdW": -0.51}, {"member": "Cu(100), with half a layer of Cl in fourfold hollows (c(2×2))", "r²SCAN+rVV10": -0.43, "rev-vdW-DF2": -0.34, "optB88-vdW": -0.49}, {"member": "GaN(0001), with OH on three in four of the top Ga atoms and H₂O on the rest", "note": "The face has rearranged under the bound molecule, in that 1 of its Ga–O and 3 of its O–H bonds parted. The binding includes that, and no barrier to it was searched for.", "r²SCAN+rVV10": -1.63, "rev-vdW-DF2": -1.14, "optB88-vdW": -1.31, "HSE06-D3(BJ)": -1.64, "ωB97M-V": -1.47}, {"member": "Ge(100)-(2×1), with one H on each dimer atom", "note": "Our H-terminated Ge(100) is taken to keep all its H, but a dimer's loss of H₂ costs only 1.3 eV on average in r²SCAN+rVV10. So a hot face has some bare dimers, whose reactions are left out, and can outweigh those that are given.", "r²SCAN+rVV10": -0.47, "rev-vdW-DF2": -0.38, "optB88-vdW": -0.53, "HSE06-D3(BJ)": -0.67}, {"member": "Mo(110), with half a layer of O in threefold hollows (2×1)", "note": "The bound molecule has a bond far longer than in the gas (Mo–O, by 23%), so it's only loosely called whole.", "r²SCAN+rVV10": -2.54, "rev-vdW-DF2": -2.13, "optB88-vdW": -2.18}, {"member": "Ru(0001), with a full layer of H in fcc hollows", "note": "A ligand's leaving with one of the face's H wasn't among the sorts that were searched, and its top might be lower.", "r²SCAN+rVV10": -0.48, "rev-vdW-DF2": -0.37, "optB88-vdW": -0.5}, {"member": "Ru(0001), with a quarter layer of O in hcp hollows (2×2)", "r²SCAN+rVV10": -2.5, "rev-vdW-DF2": -1.97, "optB88-vdW": -2.01}, {"member": "Si(100)-(2×1), with one Cl on each dimer atom", "r²SCAN+rVV10": -0.31, "rev-vdW-DF2": -0.26, "optB88-vdW": -0.39, "HSE06-D3(BJ)": -0.41, "ωB97M-V": -0.34}, {"member": "Si(100)-(2×1), with one H on each dimer atom", "note": "The search for poses also met a reacted state (MoO₂Cl₂ → MoOCl₂(H)* + O*, with what it took from the face in brackets) at about -1.4 eV in r²SCAN+rVV10, below the bound molecule and every product on the surface that is given. No path to it is given, so the molecule may be held more firmly than these values and rates suggest. Our H-terminated Si(100) is taken to keep all its H, but a dimer's loss of H₂ costs only 2.2 eV on average in r²SCAN+rVV10. So a hot face has some bare dimers, whose reactions are left out, and can outweigh those that are given.", "r²SCAN+rVV10": -0.44, "rev-vdW-DF2": -0.38, "optB88-vdW": -0.53, "HSE06-D3(BJ)": -0.64}, {"member": "Si(100)-(2×1), with one NH₂ and one H on each dimer, and every NH₂ on the same side of the row", "note": "D3's coefficients for Mo switch near these structures, by a step of about 0.11 eV for each such atom, so HSE06-D3(BJ)'s values are less sure.", "r²SCAN+rVV10": -1.23, "rev-vdW-DF2": -1.08, "optB88-vdW": -1.22, "HSE06-D3(BJ)": -1.35, "ωB97M-V": -1.29}, {"member": "Si(100)-(2×1), with one OH and one H on each dimer, and every OH on the same side of the row", "r²SCAN+rVV10": -0.95, "rev-vdW-DF2": -0.83, "optB88-vdW": -0.98, "HSE06-D3(BJ)": -1.05}, {"member": "Si(110), with one H on each top Si atom", "r²SCAN+rVV10": -0.35, "rev-vdW-DF2": -0.32, "optB88-vdW": -0.45, "HSE06-D3(BJ)": -0.51}, {"member": "Si₀.₅Ge₀.₅(100), with OH on each dimer's Si and H on its Ge, on alternate sides of the row", "note": "The search for poses also met a reacted state at about -1.8 eV in r²SCAN+rVV10, below the bound molecule and every product on the surface that is given. No path to it is given, so the molecule may be held more firmly than these values and rates suggest.", "rev-vdW-DF2": -0.77, "HSE06-D3(BJ)": -1.06}, {"member": "Si₀.₅Ge₀.₅(100)-(2×1), with one H on each dimer atom", "note": "Our H-terminated SiGe(100) is taken to keep all its H, but a dimer's loss of H₂ costs only 1.7 eV on average in r²SCAN+rVV10. So a hot face has some bare dimers, whose reactions are left out, and can outweigh those that are given.", "r²SCAN+rVV10": -0.46, "rev-vdW-DF2": -0.38, "optB88-vdW": -0.53, "HSE06-D3(BJ)": -0.67}, {"member": "TiN(111), with a full layer of F in the places of the next N", "note": "The face has rearranged under the bound molecule, in that 3 of its Ti–F bonds parted. The binding includes that, and no barrier to it was searched for.", "r²SCAN+rVV10": -0.75, "rev-vdW-DF2": -0.08, "optB88-vdW": -0.29}, {"member": "TiN(111), with a full layer of NH in the places of the next N", "note": "The bound molecule is an ion, with a Bader charge of -0.6 e and no bond to the face. Its periodic images repel it, so a lone one would bind more strongly.", "r²SCAN+rVV10": -1.15, "rev-vdW-DF2": -0.91, "optB88-vdW": -1.08}, {"member": "TiN(111), with a full layer of O in the places of the next N, and H on one O in three", "note": "The bound molecule is an ion, with a Bader charge of -0.5 e and no bond to the face. Its periodic images repel it, so a lone one would bind more strongly. Our oxidised TiN ends in a closed, ordered layer, in which each O is bonded to three Ti, with no terminal OH or open Ti. In r²SCAN+rVV10 at 250 °C, eight inhibitors reacted 3 to 26 decades more slowly on it than on our amorphous TiO₂, so a real, disordered oxide on TiN may be far more reactive.", "r²SCAN+rVV10": -1.23, "optB88-vdW": -1.12}, {"member": "W(110), with half a layer of O in threefold hollows (2×1)", "note": "The bound molecule has a bond far longer than in the gas (Mo–O, by 24%), so it's only loosely called whole.", "r²SCAN+rVV10": -2.5, "rev-vdW-DF2": -2.07, "optB88-vdW": -2.03}, {"member": "aminated monoclinic HfO₂(001), with 3.8 bridging NH₂ and 3.8 bridging OH per nm²", "note": "D3's coefficients for Mo switch near these structures, by a step of about 0.11 eV for each such atom, so HSE06-D3(BJ)'s values are less sure.", "r²SCAN+rVV10": -1.92, "rev-vdW-DF2": -1.52, "optB88-vdW": -1.68, "HSE06-D3(BJ)": -2.14, "ωB97M-V": -2.01}, {"member": "amorphous HfO₂ with 6.7 F per nm²", "note": "The face has rearranged under the bound molecule, in that 2 of its Hf–F and 1 of its Hf–O bonds parted. The binding includes that, and no barrier to it was searched for. D3's coefficients for Mo switch near these structures, by a step of about 0.11 eV for each such atom, so HSE06-D3(BJ)'s values are less sure.", "r²SCAN+rVV10": -1.5, "rev-vdW-DF2": -1.14, "optB88-vdW": -1.3, "HSE06-D3(BJ)": -1.76, "ωB97M-V": -1.37}, {"member": "amorphous HfO₂ with 6.7 OH per nm²", "note": "D3's coefficients for Mo switch near these structures, by a step of about 0.09 eV for each such atom, so HSE06-D3(BJ)'s values are less sure.", "r²SCAN+rVV10": -1.92, "rev-vdW-DF2": -1.5, "optB88-vdW": -1.7, "HSE06-D3(BJ)": -1.88, "ωB97M-V": -1.86}, {"member": "amorphous InGaZnO₄ with 6.9 OH per nm²", "note": "The bound molecule has a bond far longer than in the gas (Mo–Cl, by 22%), so it's only loosely called whole.", "r²SCAN+rVV10": -2.09, "rev-vdW-DF2": -1.61, "optB88-vdW": -1.85, "HSE06-D3(BJ)": -2.06, "ωB97M-V": -2.06}, {"member": "amorphous MoO₃ with 4.1 OH per nm² (a model of molybdenum's native oxide)", "note": "D3's coefficients for Mo switch near these structures, by a step of about 0.18 eV for each such atom, so HSE06-D3(BJ)'s values are less sure.", "r²SCAN+rVV10": -0.94, "rev-vdW-DF2": -0.75, "optB88-vdW": -0.94, "HSE06-D3(BJ)": -0.81, "ωB97M-V": -0.69}, {"member": "amorphous TiO₂ with 4.1 OH per nm²", "note": "D3's coefficients for Mo switch near these structures, by a step of about 0.09 eV for each such atom, so HSE06-D3(BJ)'s values are less sure.", "r²SCAN+rVV10": -1.39, "rev-vdW-DF2": -1.07, "optB88-vdW": -1.27, "HSE06-D3(BJ)": -1.43, "ωB97M-V": -1.32}, {"member": "amorphous WO₃ with 4.1 OH per nm² (a model of tungsten's native oxide)", "note": "D3's coefficients for W switch near these structures, by a step of about 0.13 eV for each such atom, so HSE06-D3(BJ)'s values are less sure.", "r²SCAN+rVV10": -0.76, "rev-vdW-DF2": -0.54, "optB88-vdW": -0.76, "HSE06-D3(BJ)": -0.87, "ωB97M-V": -0.83}, {"member": "bare C54-TiSi₂(001)", "r²SCAN+rVV10": -5.51, "rev-vdW-DF2": -5.18, "optB88-vdW": -5.22}, {"member": "bare Co(0001)", "r²SCAN+rVV10": -2.76, "rev-vdW-DF2": -2.22, "optB88-vdW": -2.23}, {"member": "bare CoSi₂(111), ending in a Si–Co–Si trilayer", "note": "The bound molecule has a bond far longer than in the gas (Mo–Cl, by 24%), so it's only loosely called whole.", "r²SCAN+rVV10": -3.43, "rev-vdW-DF2": -2.77, "optB88-vdW": -2.69}, {"member": "bare Cu(110)", "r²SCAN+rVV10": -2.91, "rev-vdW-DF2": -2.04, "optB88-vdW": -2.02}, {"member": "bare Cu(111)", "r²SCAN+rVV10": -1.45, "rev-vdW-DF2": -0.88, "optB88-vdW": -0.93}, {"member": "bare Ir(111)", "note": "The bound molecule has a bond far longer than in the gas (Mo–Cl, by 21%), so it's only loosely called whole.", "r²SCAN+rVV10": -2.33, "rev-vdW-DF2": -1.79, "optB88-vdW": -1.77}, {"member": "bare Mo(110)", "note": "The bound molecule has a bond far longer than in the gas (Mo–Cl, by 27%), so it's only loosely called whole.", "r²SCAN+rVV10": -5.06, "rev-vdW-DF2": -4.54, "optB88-vdW": -4.52}, {"member": "bare NiAl(110)", "r²SCAN+rVV10": -2.68, "rev-vdW-DF2": -2.38, "optB88-vdW": -2.52}, {"member": "bare NiSi(010), in the setting Pnma, whose b is the shortest axis", "note": "The face has rearranged under the bound molecule, in that 4 of its Si–Si bonds parted. The binding includes that, and no barrier to it was searched for. The bound molecule has a bond far longer than in the gas (Mo–Cl, by 26%), so it's only loosely called whole.", "r²SCAN+rVV10": -3.98, "rev-vdW-DF2": -3.11, "optB88-vdW": -2.98}, {"member": "bare Pt(111)", "note": "The bound molecule has a bond far longer than in the gas (Mo–Cl, by 22%), so it's only loosely called whole.", "r²SCAN+rVV10": -1.71, "rev-vdW-DF2": -1.19, "optB88-vdW": -1.2}, {"member": "bare Rh(111)", "r²SCAN+rVV10": -2.31, "rev-vdW-DF2": -1.8, "optB88-vdW": -1.79}, {"member": "bare Ru(0001)", "note": "The bound molecule has a bond far longer than in the gas (Mo–Cl, by 22%), so it's only loosely called whole.", "r²SCAN+rVV10": -3.66, "rev-vdW-DF2": -3.06, "optB88-vdW": -2.98}, {"member": "bare Ru(10-10)", "r²SCAN+rVV10": -4.79, "rev-vdW-DF2": -4.43, "optB88-vdW": -4.32}, {"member": "bare TiC(100)", "r²SCAN+rVV10": -3.62, "rev-vdW-DF2": -3.27, "optB88-vdW": -3.39}, {"member": "bare TiN(100)", "r²SCAN+rVV10": -4.87, "rev-vdW-DF2": -4.16, "optB88-vdW": -4.36}, {"member": "bare W(110)", "note": "The bound molecule has a bond far longer than in the gas (Mo–Cl, by 20%), so it's only loosely called whole.", "r²SCAN+rVV10": -5.16, "rev-vdW-DF2": -4.6, "optB88-vdW": -4.55}, {"member": "bare WC(0001), ending in W", "note": "The bound molecule has a bond far longer than in the gas (Mo–O, by 23%), so it's only loosely called whole. The search for poses also met a reacted state (MoO₂Cl₂ → MoCl* + O* + O* + Cl*) at about -6.6 eV in r²SCAN+rVV10, below the bound molecule and every product on the surface that is given. No path to it is given, so the molecule may be held more firmly than these values and rates suggest.", "r²SCAN+rVV10": -4.42, "rev-vdW-DF2": -4.07, "optB88-vdW": -4.09}, {"member": "bare amorphous HfO₂", "r²SCAN+rVV10": -3.08, "rev-vdW-DF2": -2.62, "optB88-vdW": -2.8, "HSE06-D3(BJ)": -3.23, "ωB97M-V": -3.08}, {"member": "bare cubic TaN(100), distorted", "note": "Our TaN(100) has only three planes, which may be too few. ", "r²SCAN+rVV10": -6.75, "rev-vdW-DF2": -5.81, "optB88-vdW": -5.98}, {"member": "bare tetragonal W₂N(001), of the β-Mo₂N type", "r²SCAN+rVV10": -6.95, "rev-vdW-DF2": -6.04, "optB88-vdW": -6.03}, {"member": "bare β-Mo₂N(001)", "r²SCAN+rVV10": -5.79, "rev-vdW-DF2": -5.14, "optB88-vdW": -5.15}, {"member": "chlorinated monoclinic HfO₂(-111), with 2.3 terminal Cl and 6.9 bridging Cl per nm²", "r²SCAN+rVV10": -0.47, "rev-vdW-DF2": -0.38, "optB88-vdW": -0.53, "HSE06-D3(BJ)": -0.66, "ωB97M-V": -0.52}, {"member": "hydroxylated hexagonal La₂O₃(0001), with 10.0 OH per nm²", "note": "One of the face's protons moved to, or well towards, another atom under the bound molecule. The binding includes that, and no barrier to it was searched for. D3's coefficients for Mo switch near these structures, by a step of about 0.12 eV for each such atom, so HSE06-D3(BJ)'s values are less sure.", "r²SCAN+rVV10": -3.17, "rev-vdW-DF2": -2.77, "optB88-vdW": -2.92, "HSE06-D3(BJ)": -3.3, "ωB97M-V": -3.07}, {"member": "hydroxylated monoclinic HfO₂(-111), with 2.3 terminal OH and 2.3 bridging OH per nm²", "r²SCAN+rVV10": -2.4, "rev-vdW-DF2": -1.89, "optB88-vdW": -2.06, "HSE06-D3(BJ)": -2.44, "ωB97M-V": -2.41}, {"member": "hydroxylated monoclinic ZrO₂(-111), with 4.5 bridging OH per nm²", "note": "The face has rearranged under the bound molecule, in that 1 of its Zr–O bonds parted. The binding includes that, and no barrier to it was searched for.", "r²SCAN+rVV10": -2.68, "rev-vdW-DF2": -2.22, "optB88-vdW": -2.38, "HSE06-D3(BJ)": -2.89, "ωB97M-V": -2.69}, {"member": "hydroxylated rutile SnO₂(110), with 4.7 terminal OH and 4.7 bridging OH per nm²", "r²SCAN+rVV10": -1.04, "rev-vdW-DF2": -0.68, "optB88-vdW": -0.87, "HSE06-D3(BJ)": -1.14, "ωB97M-V": -1.08}, {"member": "hydroxylated wurtzite ZnO(0001), with 5.6 bridging OH per nm²", "note": "The face has rearranged under the bound molecule, in that 5 of its Zn–O and 1 of its O–H bonds parted. The binding includes that, and no barrier to it was searched for.", "r²SCAN+rVV10": -3.62, "rev-vdW-DF2": -3.16, "optB88-vdW": -3.34, "HSE06-D3(BJ)": -3.88, "ωB97M-V": -3.55}, {"member": "wurtzite CoO(0001) with 5.7 bridging OH per nm² (a model of cobalt's native oxide)", "note": "The face has rearranged under the bound molecule, in that 2 of its Co–O and 1 of its O–H bonds parted. The binding includes that, and no barrier to it was searched for. On the cobalt oxide, rev-vdW-DF2 and optB88-vdW nearly close the slab's gap (to 0.1 and 0.2 eV, against 0.9 in r²SCAN+rVV10 and 2.6 in HSE06-D3(BJ)), so their values there deserve less trust. For two layers' loss by heat they put the products 0.4 to 1.1 eV (18 to 36%) below r²SCAN+rVV10's, where HSE06-D3(BJ) put them 0.3 eV above.", "r²SCAN+rVV10": -3.09, "rev-vdW-DF2": -2.64, "optB88-vdW": -2.84, "HSE06-D3(BJ)": -3.09}]}, {"quantity": "the energy of the fastest reaction's top, from the reactants, in eV", "methods_and_checks": ["Plane-wave PAW DFT on slabs in the DFT code. Learned potentials proposed the structures, r²SCAN+rVV10 converged them, and any other method is a single point on those. Energies have no zero-point terms. The fastest of the searched reactions is taken for each member, by transition-state theory at 250 °C and 10 Pa, so its sort can change along the series. No rate can exceed the gas's collisions with a site. A star marks what is bound to the surface, and an amorphous face is one small patch, whose sites may not be typical. A product can fall back until its by-product leaves, or until a further step uses it up, which is assumed to take a second. An H atom that splits off an arriving molecule on a metal is assumed not to return. This method's transition states missed our check against measurements: r²SCAN+rVV10 put 18 of 19, mostly of small molecules on silicon and metals, lower against the gas than experiments do, and was off by 0.38 eV on average (76% of their mean size, or 3.7 decades in a rate at 250 °C), and rev-vdW-DF2 by 0.30 eV (59%). A second check judged r²SCAN+rVV10's mean errors by pass marks that we fixed beforehand. Its measurements are mostly of small molecules, and its desorptions mostly of weakly bound ones, near 200 K. The 55 free-energy barriers to desorption from metals were 22% off, mostly too high, which passes, but is no better than guessing one value for all (rev-vdW-DF2 was 30% off, mostly too low, and misses). Without Au and Ag r²SCAN+rVV10's error is 32%, which would miss. The 31 on bare oxides and graphite were 18% off, which passes (rev-vdW-DF2 was 29% off, and misses). The 20 prefactors of desorption were 1.5 decades off, mostly too high, which only just passes, but is no better than guessing one value for all. The 16 free-energy barriers to a first reaction on metals were 26% off, mostly too low, which misses (rev-vdW-DF2 was 26% off, mostly too low, and misses). The 14 free-energy barriers to a layer's decomposition on metals were 51% off, mostly too high, which misses, and is no better than guessing one value for all (rev-vdW-DF2 was 50% off, and misses). The worst was four times too high, in a perfect layer that left its fragments no free site, and 3 more layers gave no value. The 10 chances that a precursor reacts at a collision were 4.2 decades off, too high in 8, which misses, and is no better than guessing one value for all (rev-vdW-DF2 was 4.0 decades off, too high in 8, and misses). About half of those references are our estimates from the dose that saturates a face, whereas the calculation is for its best site. The 12 chances that H₂ or CH₄ reacts at a collision with a metal were 1.6 decades off, too high in 12, which passes (rev-vdW-DF2 was 1.0 decades off, too high in 10, and passes). The 43 full layers' densities were 27% off, which misses. On metals the outcome was right for 42 of 43 molecules that react on heating, and 18 of 27 that leave whole, which misses. Another 5 of its slowest cases hadn't ended. No rate was checked for a precursor of Mo, Ru or Hf, on a native oxide, or for any precursor on a layer. These are calculated steps on ideal slabs, and no forecast of whether or where a film grows, even where the methods agree. A rule that we built on such steps called 22 of 50 published cases of selective deposition rightly (44%), where always saying “no selectivity” gets 25."], "members": [{"member": "4H-SiC(0001), with one H on each top Si atom", "note": "Si–H* + MoO₂Cl₂ → Si–(MoO₂Cl₂·H)*.", "r²SCAN+rVV10": 0.81, "rev-vdW-DF2": 0.85, "optB88-vdW": 0.77, "HSE06-D3(BJ)": 0.54, "ωB97M-V": 0.85}, {"member": "4H-SiC(0001), with one OH on each top Si atom", "note": "O–H* + MoO₂Cl₂ → O–MoO₂Cl* + HCl. Its saddle is DFT's version of a proposed path's top, and wasn't joined to the reactants and the product, so a higher one may lie on the way.", "r²SCAN+rVV10": 0.37, "rev-vdW-DF2": 0.53, "optB88-vdW": 0.38, "HSE06-D3(BJ)": 0.29, "ωB97M-V": 0.46}, {"member": "Co(0001), with a full layer of H in fcc hollows", "note": "MoO₂Cl₂ → MoO₂Cl* + Cl*. Its top has no imaginary vibration among the atoms that were moved, so it's very flat, or needs more of the face to move. A ligand's leaving with one of the face's H wasn't among the sorts that were searched, and its top might be lower.", "r²SCAN+rVV10": 0.8, "rev-vdW-DF2": 1.1, "optB88-vdW": 1.0}, {"member": "Cu(100), with half a layer of Cl in fourfold hollows (c(2×2))", "note": "MoO₂Cl₂ → MoO₂Cl₂, which only trades Cl with the face, and is left with no bond to it. One of its bonds parts where no saddle was located, so its saddle is that of another stage. Its saddle is very loose, or another motion's. Its product is a neutral MoO₂Cl₂ with no bond to the face, which could desorb. That wasn't calculated, so its rate isn't that of anything's staying, and leaves out any escape before that product falls back.", "r²SCAN+rVV10": 0.19, "rev-vdW-DF2": 0.34, "optB88-vdW": 0.17}, {"member": "GaN(0001), with OH on three in four of the top Ga atoms and H₂O on the rest", "note": "O–H* + MoO₂Cl₂ → O–MoO₂Cl* + HCl. Another reaction is quicker, but mostly turns back (O–H* + MoO₂Cl₂ → O–MoOCl₂(OH)*). The face has rearranged under the bound molecule, in that 1 of its Ga–O and 3 of its O–H bonds parted. The binding includes that, and no barrier to it was searched for.", "r²SCAN+rVV10": -0.52, "rev-vdW-DF2": -0.12, "optB88-vdW": -0.24, "HSE06-D3(BJ)": -0.54, "ωB97M-V": -0.22}, {"member": "Ge(100)-(2×1), with one H on each dimer atom", "note": "Ge–H* + MoO₂Cl₂ → Ge–Cl* + MoHO₂Cl. In r²SCAN+rVV10 its products lie 0.28 eV above that top, which can matter more to its rate. Our H-terminated Ge(100) is taken to keep all its H, but a dimer's loss of H₂ costs only 1.3 eV on average in r²SCAN+rVV10. So a hot face has some bare dimers, whose reactions are left out, and can outweigh those that are given.", "r²SCAN+rVV10": 0.41, "rev-vdW-DF2": 0.38, "optB88-vdW": 0.24, "HSE06-D3(BJ)": 0.16}, {"member": "Mo(110), with half a layer of O in threefold hollows (2×1)", "note": "MoO₂Cl₂ → MoO₂Cl* + Cl*. Its top has no imaginary vibration among the atoms that were moved, so it's very flat, or needs more of the face to move. The bound molecule has a bond far longer than in the gas (Mo–O, by 23%), so it's only loosely called whole.", "r²SCAN+rVV10": -2.13, "rev-vdW-DF2": -1.7, "optB88-vdW": -1.74}, {"member": "Ru(0001), with a full layer of H in fcc hollows", "note": "MoO₂Cl₂ → MoO₂Cl* + Cl*. A ligand's leaving with one of the face's H wasn't among the sorts that were searched, and its top might be lower.", "r²SCAN+rVV10": 0.47, "rev-vdW-DF2": 0.64, "optB88-vdW": 0.57}, {"member": "Ru(0001), with a quarter layer of O in hcp hollows (2×2)", "note": "MoO₂Cl₂ → MoO₂Cl* + Cl*. A path with no barrier was found."}, {"member": "Si(100)-(2×1), with one Cl on each dimer atom", "note": "MoO₂Cl₂ → MoO₂Cl₂(Cl)*, with what it took from the face in brackets.", "r²SCAN+rVV10": 0.14, "optB88-vdW": 0.07, "HSE06-D3(BJ)": 0.12}, {"member": "Si(100)-(2×1), with one H on each dimer atom", "note": "Si–H* + MoO₂Cl₂ → Si–Cl* + MoHO₂Cl. Another reaction is quicker, but mostly turns back (Si–H* + MoO₂Cl₂ → Si–(MoO₂Cl₂·H)*). The search for poses also met a reacted state (MoO₂Cl₂ → MoOCl₂(H)* + O*, with what it took from the face in brackets) at about -1.4 eV in r²SCAN+rVV10, below the bound molecule and every product on the surface that is given. No path to it is given, so the molecule may be held more firmly than these values and rates suggest. Our H-terminated Si(100) is taken to keep all its H, but a dimer's loss of H₂ costs only 2.2 eV on average in r²SCAN+rVV10. So a hot face has some bare dimers, whose reactions are left out, and can outweigh those that are given.", "r²SCAN+rVV10": 0.57, "rev-vdW-DF2": 0.55, "optB88-vdW": 0.46, "HSE06-D3(BJ)": 0.31}, {"member": "Si(100)-(2×1), with one NH₂ and one H on each dimer, and every NH₂ on the same side of the row", "note": "MoO₂Cl₂ → MoOCl₂* + O*. Its top is the highest structure on the lowest way through all that DFT's search calculated, and may be no true saddle. D3's coefficients for Mo switch near these structures, by a step of about 0.11 eV for each such atom, so HSE06-D3(BJ)'s values are less sure.", "r²SCAN+rVV10": -0.71, "rev-vdW-DF2": -0.63, "optB88-vdW": -0.74, "HSE06-D3(BJ)": -0.76}, {"member": "Si(100)-(2×1), with one OH and one H on each dimer, and every OH on the same side of the row", "note": "O–H* + MoO₂Cl₂ → O–MoO₂Cl* + HCl.", "r²SCAN+rVV10": -0.24, "rev-vdW-DF2": -0.13, "optB88-vdW": -0.26, "HSE06-D3(BJ)": -0.29}, {"member": "Si(110), with one H on each top Si atom", "note": "Si–H* + MoO₂Cl₂ → Si–(MoO₂Cl₂·H)*.", "r²SCAN+rVV10": 0.47, "rev-vdW-DF2": 0.48, "optB88-vdW": 0.37, "HSE06-D3(BJ)": 0.3}, {"member": "Si₀.₅Ge₀.₅(100), with OH on each dimer's Si and H on its Ge, on alternate sides of the row", "note": "O–H* + MoO₂Cl₂ → O–MoO₂Cl* + HCl. The search for poses also met a reacted state at about -1.8 eV in r²SCAN+rVV10, below the bound molecule and every product on the surface that is given. No path to it is given, so the molecule may be held more firmly than these values and rates suggest.", "r²SCAN+rVV10": -0.25, "rev-vdW-DF2": -0.18, "optB88-vdW": -0.3, "HSE06-D3(BJ)": -0.34}, {"member": "Si₀.₅Ge₀.₅(100)-(2×1), with one H on each dimer atom", "note": "Ge–H* + MoO₂Cl₂ → Ge–Cl* + MoHO₂Cl. In r²SCAN+rVV10 its products lie 0.25 eV above that top, which can matter more to its rate. Another reaction is quicker, but mostly turns back (Si–H* + MoO₂Cl₂ → Si–(MoO₂Cl₂·H)*). Our H-terminated SiGe(100) is taken to keep all its H, but a dimer's loss of H₂ costs only 1.7 eV on average in r²SCAN+rVV10. So a hot face has some bare dimers, whose reactions are left out, and can outweigh those that are given.", "r²SCAN+rVV10": 0.45, "rev-vdW-DF2": 0.4, "optB88-vdW": 0.26, "HSE06-D3(BJ)": 0.19}, {"member": "TiN(111), with a full layer of F in the places of the next N", "note": "F* + MoO₂Cl₂ → MoO₂FCl₂*, bound by one of its O in the place of that F. One of its bonds parts where no saddle was located, so its saddle is that of another stage. Its saddle is very loose, or another motion's. The face has rearranged under the bound molecule, in that 3 of its Ti–F bonds parted. The binding includes that, and no barrier to it was searched for.", "r²SCAN+rVV10": -0.74, "rev-vdW-DF2": -0.06, "optB88-vdW": -0.28}, {"member": "TiN(111), with a full layer of NH in the places of the next N", "note": "N–H* + MoO₂Cl₂ → N–MoOCl₂(OH)*. The bound molecule is an ion, with a Bader charge of -0.6 e and no bond to the face. Its periodic images repel it, so a lone one would bind more strongly.", "r²SCAN+rVV10": -0.48, "rev-vdW-DF2": -0.08, "optB88-vdW": -0.26}, {"member": "TiN(111), with a full layer of O in the places of the next N, and H on one O in three", "note": "O–H* + MoO₂Cl₂ → O–MoO₂Cl* + HCl. Another reaction is quicker, but mostly turns back (O–H* + MoO₂Cl₂ → O–MoOCl₂(OH)*). The bound molecule is an ion, with a Bader charge of -0.5 e and no bond to the face. Its periodic images repel it, so a lone one would bind more strongly. Our oxidised TiN ends in a closed, ordered layer, in which each O is bonded to three Ti, with no terminal OH or open Ti. In r²SCAN+rVV10 at 250 °C, eight inhibitors reacted 3 to 26 decades more slowly on it than on our amorphous TiO₂, so a real, disordered oxide on TiN may be far more reactive.", "r²SCAN+rVV10": -0.33, "rev-vdW-DF2": -0.19, "optB88-vdW": -0.36}, {"member": "W(110), with half a layer of O in threefold hollows (2×1)", "note": "MoO₂Cl₂ → MoO₂Cl* + Cl*. The bound molecule has a bond far longer than in the gas (Mo–O, by 24%), so it's only loosely called whole.", "r²SCAN+rVV10": -2.26, "rev-vdW-DF2": -1.75, "optB88-vdW": -1.79}, {"member": "aminated monoclinic HfO₂(001), with 3.8 bridging NH₂ and 3.8 bridging OH per nm²", "note": "N–H* + MoO₂Cl₂ → N–MoO₂Cl* + HCl. One of its bonds parts where no saddle was located, so its saddle is that of another stage. In r²SCAN+rVV10 its products lie 0.23 eV above that top, which can matter more to its rate. D3's coefficients for Mo switch near these structures, by a step of about 0.11 eV for each such atom, so HSE06-D3(BJ)'s values are less sure.", "r²SCAN+rVV10": -0.85, "rev-vdW-DF2": -0.43, "optB88-vdW": -0.57, "HSE06-D3(BJ)": -0.9, "ωB97M-V": -0.86}, {"member": "amorphous HfO₂ with 6.7 F per nm²", "note": "MoO₂Cl₂ → MoO₂Cl* + Cl*, with one of the face's O pulled off it and onto the Mo in the product's settled form. The face has rearranged under the bound molecule, in that 2 of its Hf–F and 1 of its Hf–O bonds parted. The binding includes that, and no barrier to it was searched for. D3's coefficients for Mo switch near these structures, by a step of about 0.11 eV for each such atom, so HSE06-D3(BJ)'s values are less sure.", "r²SCAN+rVV10": -0.94, "rev-vdW-DF2": -0.54, "optB88-vdW": -0.77, "HSE06-D3(BJ)": -1.06, "ωB97M-V": -0.95}, {"member": "amorphous HfO₂ with 6.7 OH per nm²", "note": "O–H* + MoO₂Cl₂ → O–MoO₂Cl* + HCl. Its top is a saddle that a separate search of ours found, and wasn't converged again here. In r²SCAN+rVV10 its products lie 0.32 eV above that top, which can matter more to its rate. D3's coefficients for Mo switch near these structures, by a step of about 0.09 eV for each such atom, so HSE06-D3(BJ)'s values are less sure.", "r²SCAN+rVV10": -1.33, "rev-vdW-DF2": -1.02, "optB88-vdW": -1.15, "HSE06-D3(BJ)": -1.41, "ωB97M-V": -1.16}, {"member": "amorphous InGaZnO₄ with 6.9 OH per nm²", "note": "MoO₂Cl₂ → MoO₂Cl* + Cl*. A path with no barrier was found. The bound molecule has a bond far longer than in the gas (Mo–Cl, by 22%), so it's only loosely called whole."}, {"member": "amorphous MoO₃ with 4.1 OH per nm² (a model of molybdenum's native oxide)", "note": "O–H* + MoO₂Cl₂ → O–MoO₂Cl* + HCl. Its top is no saddle, but a structure on the way that stands in for one, so it's rough. Another reaction is quicker, but mostly turns back (O–H* + MoO₂Cl₂ → O–MoOCl₂(OH)*). D3's coefficients for Mo switch near these structures, by a step of about 0.18 eV for each such atom, so HSE06-D3(BJ)'s values are less sure.", "r²SCAN+rVV10": 0.02, "rev-vdW-DF2": 0.16, "optB88-vdW": 0.0, "HSE06-D3(BJ)": 0.26, "ωB97M-V": 0.32}, {"member": "amorphous TiO₂ with 4.1 OH per nm²", "note": "O–H* + MoO₂Cl₂ → O–MoO₂Cl* + HCl. One of its bonds parts where no saddle was located, so its saddle is that of another stage. In r²SCAN+rVV10 its products lie 0.27 eV above that top, which can matter more to its rate. D3's coefficients for Mo switch near these structures, by a step of about 0.09 eV for each such atom, so HSE06-D3(BJ)'s values are less sure.", "r²SCAN+rVV10": -0.87, "rev-vdW-DF2": -0.62, "optB88-vdW": -0.78, "HSE06-D3(BJ)": -1.06, "ωB97M-V": -0.78}, {"member": "amorphous WO₃ with 4.1 OH per nm² (a model of tungsten's native oxide)", "note": "O–H* + MoO₂Cl₂ → O–MoO₂Cl* + HCl. Its top is that of an earlier step, on the one way that DFT traced back from its path's start, and another way might be lower. In r²SCAN+rVV10 its products lie 0.30 eV above that top, which can matter more to its rate. Another reaction is quicker, but mostly turns back (O–H* + MoO₂Cl₂ → O–MoOCl₂(OH)*). D3's coefficients for W switch near these structures, by a step of about 0.13 eV for each such atom, so HSE06-D3(BJ)'s values are less sure.", "r²SCAN+rVV10": -0.29, "rev-vdW-DF2": -0.11, "optB88-vdW": -0.28, "HSE06-D3(BJ)": -0.32}, {"member": "bare C54-TiSi₂(001)", "note": "MoO₂Cl₂ → MoOCl* + O* + Cl*, in which further bonds part too. Another proposed path, which might be lower, came to nothing in DFT. Bonds other than its own changed too, and the energies include that.", "r²SCAN+rVV10": -5.33, "rev-vdW-DF2": -4.89, "optB88-vdW": -4.95}, {"member": "bare Co(0001)", "note": "MoO₂Cl₂ → MoO₂Cl* + Cl*. A path with no barrier was found."}, {"member": "bare CoSi₂(111), ending in a Si–Co–Si trilayer", "note": "MoO₂Cl₂ → MoO₂Cl* + Cl*. One of its bonds parts where no saddle was located, so its saddle is that of another stage. The bound molecule has a bond far longer than in the gas (Mo–Cl, by 24%), so it's only loosely called whole.", "r²SCAN+rVV10": -3.29, "rev-vdW-DF2": -2.55, "optB88-vdW": -2.44}, {"member": "bare Cu(110)", "note": "MoO₂Cl₂ → MoO₂Cl* + Cl*. A path with no barrier was found."}, {"member": "bare Cu(111)", "note": "MoO₂Cl₂ → MoO₂Cl* + Cl*.", "r²SCAN+rVV10": -1.37, "rev-vdW-DF2": -0.75, "optB88-vdW": -0.8}, {"member": "bare Ir(111)", "note": "MoO₂Cl₂ → MoO₂Cl* + Cl*. One of its bonds parts where no saddle was located, so its saddle is that of another stage. The bound molecule has a bond far longer than in the gas (Mo–Cl, by 21%), so it's only loosely called whole.", "r²SCAN+rVV10": -2.41, "rev-vdW-DF2": -1.83, "optB88-vdW": -1.81}, {"member": "bare Mo(110)", "note": "MoO₂Cl₂ → MoO₂Cl* + Cl*. A path with no barrier was found. The bound molecule has a bond far longer than in the gas (Mo–Cl, by 27%), so it's only loosely called whole."}, {"member": "bare NiAl(110)", "note": "MoO₂Cl₂ → MoO₂Cl* + Cl*. One of its bonds parts where no saddle was located, so its saddle is that of another stage.", "r²SCAN+rVV10": -2.53, "rev-vdW-DF2": -2.18, "optB88-vdW": -2.31}, {"member": "bare NiSi(010), in the setting Pnma, whose b is the shortest axis", "note": "MoO₂Cl₂ → MoO₂Cl* + Cl*. Its top is the highest structure on the lowest way through all that DFT's search calculated, and may be no true saddle. The face has rearranged under the bound molecule, in that 4 of its Si–Si bonds parted. The binding includes that, and no barrier to it was searched for. The bound molecule has a bond far longer than in the gas (Mo–Cl, by 26%), so it's only loosely called whole.", "r²SCAN+rVV10": -3.93, "rev-vdW-DF2": -3.09, "optB88-vdW": -3.03}, {"member": "bare Pt(111)", "note": "MoO₂Cl₂ → MoO₂Cl* + Cl*. Another proposed path, which might be lower, came to nothing in DFT. One of its bonds parts where no saddle was located, so its saddle is that of another stage. The bound molecule has a bond far longer than in the gas (Mo–Cl, by 22%), so it's only loosely called whole.", "r²SCAN+rVV10": -1.59, "rev-vdW-DF2": -1.09, "optB88-vdW": -1.11}, {"member": "bare Rh(111)", "note": "MoO₂Cl₂ → MoO₂Cl* + Cl*. A path with no barrier was found."}, {"member": "bare Ru(0001)", "note": "MoO₂Cl₂ → MoO₂Cl* + Cl*. A path with no barrier was found. The bound molecule has a bond far longer than in the gas (Mo–Cl, by 22%), so it's only loosely called whole."}, {"member": "bare Ru(10-10)", "note": "MoO₂Cl₂ → MoO₂Cl* + Cl*. A path with no barrier was found. "}, {"member": "bare TiC(100)", "note": "MoO₂Cl₂ → MoO₂Cl* + Cl*. Its saddle is very loose, or another motion's.", "r²SCAN+rVV10": -2.47, "rev-vdW-DF2": -2.19, "optB88-vdW": -2.34}, {"member": "bare TiN(100)", "note": "MoO₂Cl₂ → MoO₂Cl* + Cl*.", "r²SCAN+rVV10": -3.95, "rev-vdW-DF2": -3.25, "optB88-vdW": -3.48}, {"member": "bare W(110)", "note": "MoO₂Cl₂ → MoO₂Cl* + Cl*. A path with no barrier was found. The bound molecule has a bond far longer than in the gas (Mo–Cl, by 20%), so it's only loosely called whole."}, {"member": "bare WC(0001), ending in W", "note": "MoO₂Cl₂ → MoO₂Cl* + Cl*. A path with no barrier was found. The bound molecule has a bond far longer than in the gas (Mo–O, by 23%), so it's only loosely called whole. The search for poses also met a reacted state (MoO₂Cl₂ → MoCl* + O* + O* + Cl*) at about -6.6 eV in r²SCAN+rVV10, below the bound molecule and every product on the surface that is given. No path to it is given, so the molecule may be held more firmly than these values and rates suggest."}, {"member": "bare amorphous HfO₂", "note": "MoO₂Cl₂ → MoO₂Cl* + Cl*. A path with no barrier was found. "}, {"member": "bare tetragonal W₂N(001), of the β-Mo₂N type", "note": "MoO₂Cl₂ → MoO₂Cl* + Cl*. Another proposed path, which might be lower, came to nothing in DFT. Its product is only a shoulder just past the saddle, and no settled form of it was found.", "r²SCAN+rVV10": -6.5, "rev-vdW-DF2": -5.58, "optB88-vdW": -5.59}, {"member": "bare β-Mo₂N(001)", "note": "MoO₂Cl₂ → MoO₂Cl* + Cl*.", "r²SCAN+rVV10": -5.41, "rev-vdW-DF2": -4.75, "optB88-vdW": -4.78}, {"member": "chlorinated monoclinic HfO₂(-111), with 2.3 terminal Cl and 6.9 bridging Cl per nm²", "note": "Cl* + MoO₂Cl₂ → MoO₂Cl₃*, bound by one of its O in the place of that Cl.", "r²SCAN+rVV10": 0.13, "rev-vdW-DF2": 0.28, "optB88-vdW": 0.14, "HSE06-D3(BJ)": -0.05, "ωB97M-V": 0.13}, {"member": "hydroxylated hexagonal La₂O₃(0001), with 10.0 OH per nm²", "note": "MoO₂Cl₂ → MoO₂Cl* + Cl*. Its product is only a shoulder just past the saddle, and no settled form of it was found. Its top has no imaginary vibration among the atoms that were moved, so it's very flat, or needs more of the face to move. One of the face's protons moved to, or well towards, another atom under the bound molecule. The binding includes that, and no barrier to it was searched for. D3's coefficients for Mo switch near these structures, by a step of about 0.12 eV for each such atom, so HSE06-D3(BJ)'s values are less sure.", "r²SCAN+rVV10": -3.05, "rev-vdW-DF2": -2.66, "optB88-vdW": -2.83, "HSE06-D3(BJ)": -3.23, "ωB97M-V": -2.97}, {"member": "hydroxylated monoclinic HfO₂(-111), with 2.3 terminal OH and 2.3 bridging OH per nm²", "note": "O–H* + MoO₂Cl₂ → O–MoO₂Cl* + HCl.", "r²SCAN+rVV10": -2.0, "rev-vdW-DF2": -1.54, "optB88-vdW": -1.68, "HSE06-D3(BJ)": -1.99, "ωB97M-V": -1.73}, {"member": "hydroxylated monoclinic ZrO₂(-111), with 4.5 bridging OH per nm²", "note": "O–H* + MoO₂Cl₂ → O–MoO₂Cl* + HCl. One of its bonds parts where no saddle was located, so its saddle is that of another stage. In r²SCAN+rVV10 its products lie 0.21 eV above that top, which can matter more to its rate. The face has rearranged under the bound molecule, in that 1 of its Zr–O bonds parted. The binding includes that, and no barrier to it was searched for.", "rev-vdW-DF2": -1.71, "optB88-vdW": -1.86, "HSE06-D3(BJ)": -2.33, "ωB97M-V": -2.15}, {"member": "hydroxylated rutile SnO₂(110), with 4.7 terminal OH and 4.7 bridging OH per nm²", "note": "O–H* + MoO₂Cl₂ → O–MoO₂Cl* + HCl.", "r²SCAN+rVV10": -0.32, "rev-vdW-DF2": 0.03, "optB88-vdW": -0.14, "HSE06-D3(BJ)": -0.41, "ωB97M-V": -0.3}, {"member": "hydroxylated wurtzite ZnO(0001), with 5.6 bridging OH per nm²", "note": "MoO₂Cl₂ → MoO₂Cl* + Cl*. Another proposed path, which might be lower, came to nothing in DFT. The face has rearranged under the bound molecule, in that 5 of its Zn–O and 1 of its O–H bonds parted. The binding includes that, and no barrier to it was searched for.", "r²SCAN+rVV10": -3.42, "rev-vdW-DF2": -2.95, "optB88-vdW": -3.13, "HSE06-D3(BJ)": -3.66, "ωB97M-V": -3.34}, {"member": "wurtzite CoO(0001) with 5.7 bridging OH per nm² (a model of cobalt's native oxide)", "note": "MoO₂Cl₂ → MoO₂Cl* + Cl*. The face has rearranged under the bound molecule, in that 2 of its Co–O and 1 of its O–H bonds parted. The binding includes that, and no barrier to it was searched for. On the cobalt oxide, rev-vdW-DF2 and optB88-vdW nearly close the slab's gap (to 0.1 and 0.2 eV, against 0.9 in r²SCAN+rVV10 and 2.6 in HSE06-D3(BJ)), so their values there deserve less trust. For two layers' loss by heat they put the products 0.4 to 1.1 eV (18 to 36%) below r²SCAN+rVV10's, where HSE06-D3(BJ) put them 0.3 eV above.", "r²SCAN+rVV10": -2.48, "rev-vdW-DF2": -2.07, "optB88-vdW": -2.27, "HSE06-D3(BJ)": -2.57}]}, {"quantity": "the fastest reaction's barrier from the bound molecule, in eV"}, {"quantity": "the fastest reaction's effective free-energy barrier G at 250 °C and 10 Pa, in eV, such that its rate for a site is (kT/h) exp(−G/kT)"}]}